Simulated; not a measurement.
{"formula": "AgPbCl3", "space_group": "Cm", "property": "effective masses", "method": {"name": "r²SCAN+rVV10 without spin–orbit coupling or phonons, as the bare bands' conductivity masses, averaged over each edge's carriers at 300 K", "program": "The DFT code and BoltzTraP2 26.3.1", "known_error": "Without spin–orbit coupling, masses in compounds of Tl, Pb, Bi, Po or At can be far off, and in our tests on two lead chalcogenides were about four times the measured ones or more."}, "notes": ["A carrier's mass is the harmonic mean over directions.", "The distance to the next band is the least at one k-point, among the states within 0.1 eV of the edge.", "Spin–orbit coupling on its heavy atoms can change the masses markedly.", "Coordinates of k are in the reciprocal axes of the conventional cell.", "The remaining notes are on the crystal's structure and ground state.", "r²SCAN+rVV10 puts Cu's and Ag's filled d levels too high, so such a compound's gap is typically 1 to 2 eV too narrow, and can close.", "With spin–orbit coupling a gap in r²SCAN+rVV10 is usually too narrow, so it needn't be nearer the real one than the gap without."], "caution": "Some of these results are doubtful; see the notes after them.", "values": {"electron_mass_mₑ": 0.87, "electron_masses_by_direction_mₑ": {"along b": 0.39, "at 4° from c": 1.6, "at 4° from the normal to the bc plane": 3.6}, "electron_density_of_states_mass_mₑ": 2.1, "effective_density_of_conduction_states_at_300_K_per_cm3": 7.5e+19, "conduction_bottom_at": "near k = (0.69, 0, 0.28)", "distance_to_the_next_conduction_band_eV": 0.25, "hole_mass_mₑ": 1.3, "hole_masses_by_direction_mₑ": {"at 2° from c": 0.51, "along b": 3.5, "at 2° from the normal to the bc plane": 18}, "hole_density_of_states_mass_mₑ": 5.1, "effective_density_of_valence_states_at_300_K_per_cm3": 2.9e+20, "valence_top_at": "near k = (0.11, 0.45, −0.5)", "distance_to_the_next_valence_band_eV": 0.1}, "structure": {"cell": {"a": 12.578, "b": 4.123, "c": 5.687, "beta": 110.53}, "sites": [["Ag", "2a", 0, 0, 0], ["Pb", "2a", 0.317, 0, 0.3645], ["Cl", "2a", 0.3458, 0, 0.8988], ["Cl", "2a", 0.649, 0, 0.1463], ["Cl", "2a", 0.9871, 0, 0.4996]], "relaxed_in": "r²SCAN+rVV10", "starting_structure": "a calculated one from the Alexandria database"}, "ground_state": {"method": "r²SCAN+rVV10", "program": "dft", "energy_above_hull_meV_per_atom": 75, "magnetic_order": "none"}, "notes_on_the_results": {"notes": ["HSE06 puts the valence top near k = (0.87, 0.2, −0.47), so the holes' masses may differ from these.", "The remaining notes are on the crystal's structure and ground state.", "The crystal's relaxation moved far from the starting structure.", "The crystal's relaxation began in space group P1 with 5 atoms in the primitive cell, and ended within 0.03 Å of the higher symmetry of space group Cm.", "Another structure of this formula, one from Alexandria in space group R3c, lies 24 meV per atom below the crystal."]}, "run_times": {"this_property": ["r²SCAN+rVV10 single point with band energies, 5 runs (5 atoms, 80 k-points): from 6 s (bands at 265 k-points) to 14 s (bands at 320 k-points) on 16 vCPUs (Intel Xeon), summing to 47 s.", "r²SCAN+rVV10 single point with band energies (5 atoms, 80 k-points, bands at 2 k-points): 9 s on 4 vCPUs (Intel Xeon).", "BoltzTraP2, band interpolation and Boltzmann transport (5 atoms, 4 bands, 701 irreducible k-points): 13 s on 4 vCPUs (AMD EPYC).", "Together these used 14 vCPU-minutes."]}}